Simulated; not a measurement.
{"material": "amorphous SiO₂/largely crystalline HfO₂ with an oxide layer of 50% Ba and 50% Ta", "family": "dipole layers between amorphous silica and largely crystalline hafnia", "design": {"dopant": "Ta", "codopant": "Ba", "share": 50}, "added_cations_1e14_per_cm2": {"Ba": 3.63, "Ta": 3.63}, "method": "Learned potentials made this structure. NEP89 quenched the two films, and PET-MAD relaxed them, and then, with every mass set to 25 u, melted the middle of the stack at 5000 K, held it at 3200 K for 4.5 ps, cooled it to 1400 K in 9 ps and then to 100 K, and relaxed it. r²SCAN at 500 eV (PAW, Γ point, dipole correction) then relaxed it for up to 12 steps, towards 0.12 eV/Å. Atoms tagged 0 stayed where the potentials put them, and those tagged 2 moved as one body. The undoped stacks' and crystalline oxides' values were calculated beforehand in the DFT code, with the same PAW files. A threshold shift is the vacuum step of a blank, which is the same stack with a layer of HfO₂, less this stack's.", "check_against_measurements": "This method missed its check: for six elements, differences between mean shifts were 0.32 V off, where 0.25 was allowed and predicting no change gives 0.44. That supports a large change's direction, and not its size. The other quantities are unchecked. No measured shift was compared for Ba.", "limits": "There is no silicon channel, gate metal or fixed charge, and the layer was put at the interface by hand. The potentials have no explicit long-range electrostatics. PET-MAD's energies favour large dipoles more than r²SCAN's do, so it probably exaggerates differences between layers. The slab's free faces can set its gap. The melt's height is fixed by an assumed volume for each oxide, which the added thickness mostly repeats.", "note": "This is one small glass. Its step scatters from glass to glass by 0.6 to 1.2 V, depending on the layer, so only the mean of many is a prediction. A state's shares are as the DFT code divides it among the atoms, and another division would give other shares.", "zero_of_the_shifts": "The blank only adds HfO₂ to HfO₂, which should shift nothing, yet its vacuum step lies 0.26 ± 0.05 V from that of the stack with no layer, for an unknown cause. So the zero of these shifts is unsure by about that much, and those from the blank were mostly more negative than the measured ones.", "threshold_shift_of_all_cells_V": {"mean": -0.731, "standard_error": 0.082, "cells": 128, "mean_from_the_stack_with_no_layer": -0.466}, "r2SCAN": {"vacuum_step_hafnia_less_silica_eV": -1.237, "slab_gap_eV": 3.745, "highest_filled_state_shares": {"O": 0.93, "Si": 0.05, "Hf": 0.0, "Ba": 0.02, "Ta": 0.01}, "lowest_empty_state_shares": {"O": 0.37, "Si": 0.0, "Hf": 0.26, "Ba": 0.01, "Ta": 0.37}, "threshold_shift_V": -0.403, "largest_force_left_eV_per_angstrom": 0.108, "dopants": {"Ba": {"effective_coordination_number": 5.82, "oxygen_bond_angstrom": 2.751, "share_of_its_oxygens_on_Si": 0.38, "share_of_its_oxygens_on_Hf": 0.54}, "Ta": {"effective_coordination_number": 5.03, "oxygen_bond_angstrom": 1.944, "share_of_its_oxygens_on_Si": 0.17, "share_of_its_oxygens_on_Hf": 0.67}}, "Si_O_Si_bridges": 45, "oxygens_on_one_Si": 7, "O_O_bonds": 0}, "HSE06_on_that_structure": {"vacuum_step_hafnia_less_silica_eV": -1.341, "slab_gap_eV": 4.881}, "structure_from_the_learned_potentials": {"cell_angstrom": [10.5, 10.5, 29.0], "elements": "O O Si O Si O Si O O O O Si O Si O O Si O O O O O O Si O O O O Si O O O Si Si Si O O Si O O Si O Si O O Si Si O O Si O Si Si O Si Si O O O O O O O O O O O Si O O Si Si O O Hf Hf O O O Hf Hf O O O O Hf Hf O Hf O Hf Hf O O O O O O O Hf Hf O O O O O O O O O Hf Hf O O O Hf Hf O O Hf O Hf O O O O Hf O Hf Hf O Hf Hf O O O O O Hf O Hf O O O O Ba Ba O O O O O O O O Ta O O Ba Ta O Ba O O Ta Ta", "tags": "0000110011101101010100000011000010000101101100111010111101000110010010101112212211121221222121112122111121111221121212222122211122211222121212211111111111111111111111", "positions_angstrom": [[2.664, 7.051, 7.302], [5.564, 3.476, 7.774], [6.219, 0.589, 6.804], [2.446, 10.055, 8.714], [5.568, 4.184, 11.497], [5.684, 0.32, 10.085], [6.163, 3.412, 6.273], [1.375, 8.033, 5.269], [5.636, 0.524, 12.754], [6.781, 6.818, 9.925], [0.219, 2.288, 15.004], [8.824, 4.387, 7.091], [5.106, 5.819, 11.677], [8.316, 2.826, 11.664], [7.292, 1.156, 7.916], [1.015, 5.281, 10.386], [5.41, 6.345, 5.78], [4.137, 7.13, 9.645], [6.736, 7.254, 5.47], [0.261, 10.071, 10.076], [0.376, 8.959, 7.521], [8.032, 5.595, 7.771], [9.531, 3.603, 8.331], [0.558, 3.048, 8.353], [3.46, 4.846, 8.352], [6.916, 9.828, 6.069], [7.965, 2.494, 13.315], [7.58, 2.136, 10.357], [0.179, 8.973, 5.922], [4.008, 6.889, 5.086], [3.392, 2.081, 8.374], [5.607, 4.732, 5.456], [0.669, 3.82, 11.092], [7.649, 8.38, 6.261], [3.836, 6.4, 8.229], [9.908, 4.815, 5.951], [5.872, 1.86, 5.807], [9.45, 10.363, 10.985], [5.21, 6.528, 7.378], [1.324, 7.777, 9.628], [9.896, 7.9, 12.968], [7.77, 8.082, 7.872], [5.394, 7.138, 10.686], [9.368, 6.838, 9.713], [9.162, 8.438, 5.624], [3.307, 0.58, 7.751], [7.988, 6.817, 8.844], [9.35, 9.172, 12.129], [0.395, 7.079, 11.98], [0.934, 4.253, 5.845], [1.612, 3.547, 12.345], [4.21, 3.451, 8.637], [7.15, 0.828, 9.55], [3.386, 10.376, 11.561], [1.086, 9.24, 8.954], [4.938, 10.236, 11.437], [0.987, 2.714, 5.224], [4.743, 3.591, 10.209], [1.383, 4.032, 7.374], [1.86, 5.415, 5.212], [4.829, 0.07, 7.5], [1.043, 2.815, 9.859], [8.18, 10.15, 10.003], [2.594, 0.757, 6.296], [7.766, 3.491, 6.292], [9.523, 1.296, 11.71], [0.278, 0.039, 5.416], [2.464, 6.873, 5.682], [5.425, 8.553, 11.53], [0.528, 1.597, 7.605], [0.344, 6.742, 10.369], [1.073, 1.298, 6.075], [1.306, 7.78, 17.53], [5.247, 1.456, 17.719], [1.366, 5.494, 19.936], [2.4, 8.762, 23.494], [0.93, 8.765, 22.1], [9.556, 10.486, 14.401], [8.901, 8.773, 21.893], [2.402, 1.76, 23.493], [0.785, 8.724, 19.45], [7.664, 2.489, 18.604], [5.104, 7.101, 20.205], [1.255, 0.013, 23.914], [2.973, 6.899, 15.548], [2.401, 5.258, 23.491], [10.318, 3.511, 22.378], [7.57, 5.547, 16.02], [7.655, 5.263, 23.478], [3.699, 7.011, 23.864], [5.064, 7.012, 22.388], [1.585, 1.666, 19.784], [3.698, 0.011, 23.869], [0.494, 4.982, 18.191], [0.317, 5.349, 15.691], [2.303, 7.459, 20.046], [8.901, 1.762, 21.896], [0.244, 2.071, 18.285], [0.933, 5.261, 22.095], [5.062, 0.012, 22.39], [4.971, 5.16, 19.438], [8.694, 8.079, 16.166], [4.951, 10.44, 20.276], [10.475, 0.24, 20.208], [3.647, 8.766, 21.908], [7.464, 0.036, 19.51], [10.349, 6.986, 20.207], [5.227, 3.36, 20.255], [4.12, 8.652, 17.774], [6.177, 8.763, 22.094], [5.065, 3.511, 22.387], [0.317, 3.382, 16.689], [1.138, 3.531, 20.409], [6.179, 1.76, 22.101], [2.298, 10.104, 19.531], [10.32, 7.012, 22.376], [3.869, 8.776, 19.776], [8.952, 7.015, 23.846], [6.508, 0.01, 23.912], [7.654, 8.764, 23.479], [8.905, 5.264, 21.893], [9.118, 6.4, 15.291], [1.254, 3.512, 23.914], [8.95, 0.015, 23.856], [3.651, 1.759, 21.907], [6.786, 5.402, 18.695], [10.197, 9.43, 16.097], [3.021, 5.453, 18.697], [7.656, 1.761, 23.484], [10.316, 0.015, 22.381], [3.699, 3.508, 23.863], [6.067, 1.51, 19.526], [9.055, 0.831, 18.682], [6.179, 5.263, 22.093], [6.51, 3.516, 23.909], [1.257, 7.01, 23.909], [8.786, 3.206, 16.272], [8.949, 3.514, 23.849], [1.931, 5.899, 16.969], [3.651, 5.258, 21.907], [7.04, 4.033, 17.17], [0.933, 1.763, 22.099], [6.51, 7.014, 23.907], [5.893, 3.278, 15.575], [8.619, 6.976, 13.423], [6.776, 8.997, 14.128], [1.746, 0.973, 13.103], [3.973, 1.721, 15.057], [6.957, 0.958, 15.04], [9.817, 9.365, 18.202], [7.152, 4.118, 11.576], [2.872, 2.156, 18.317], [9.045, 0.608, 16.674], [4.921, 4.14, 17.612], [9.599, 3.822, 11.449], [4.002, 2.625, 16.881], [5.001, 3.406, 12.847], [1.71, 9.934, 15.922], [2.725, 5.547, 13.225], [8.855, 1.647, 14.914], [2.396, 3.855, 16.333], [7.739, 7.804, 19.516], [4.385, 9.233, 14.963], [0.178, 8.074, 14.386], [5.628, 2.031, 14.132], [3.161, 8.725, 16.157]]}, "structure_after_r2SCAN": {"cell_angstrom": [10.5, 10.5, 29.0], "elements": "O O Si O Si O Si O O O O Si O Si O O Si O O O O O O Si O O O O Si O O O Si Si Si O O Si O O Si O Si O O Si Si O O Si O Si Si O Si Si O O O O O O O O O O O Si O O Si Si O O Hf Hf O O O Hf Hf O O O O Hf Hf O Hf O Hf Hf O O O O O O O Hf Hf O O O O O O O O O Hf Hf O O O Hf Hf O O Hf O Hf O O O O Hf O Hf Hf O Hf Hf O O O O O Hf O Hf O O O O Ba Ba O O O O O O O O Ta O O Ba Ta O Ba O O Ta Ta", "tags": "0000110011101101010100000011000010000101101100111010111101000110010010101112212211121221222121112122111121111221121212222122211122211222121212211111111111111111111111", "positions_angstrom": [[2.664, 7.051, 7.302], [5.564, 3.476, 7.774], [6.219, 0.589, 6.804], [2.446, 10.055, 8.714], [5.561, 4.267, 11.426], [5.619, 0.351, 10.018], [6.163, 3.412, 6.273], [1.375, 8.033, 5.269], [5.506, 0.55, 12.637], [6.752, 6.828, 9.888], [0.039, 2.264, 14.78], [8.824, 4.387, 7.091], [5.088, 5.879, 11.632], [8.246, 2.89, 11.582], [7.292, 1.156, 7.916], [0.996, 5.295, 10.342], [5.41, 6.345, 5.78], [4.107, 7.17, 9.622], [6.736, 7.254, 5.47], [0.213, 10.273, 9.924], [0.376, 8.959, 7.521], [8.032, 5.595, 7.771], [9.531, 3.603, 8.331], [0.558, 3.048, 8.353], [3.46, 4.846, 8.352], [6.916, 9.828, 6.069], [7.737, 2.495, 13.171], [7.505, 2.19, 10.296], [0.179, 8.973, 5.922], [4.008, 6.889, 5.086], [3.392, 2.081, 8.374], [5.607, 4.732, 5.456], [0.633, 3.842, 11.075], [7.649, 8.38, 6.261], [3.836, 6.4, 8.229], [9.908, 4.815, 5.951], [5.872, 1.86, 5.807], [9.44, 10.462, 10.899], [5.21, 6.528, 7.378], [1.252, 7.87, 9.706], [9.823, 7.952, 12.868], [7.77, 8.082, 7.872], [5.378, 7.182, 10.642], [9.342, 6.836, 9.707], [9.162, 8.438, 5.624], [3.307, 0.58, 7.751], [7.976, 6.815, 8.834], [9.538, 9.241, 11.969], [0.318, 6.999, 11.995], [0.934, 4.253, 5.845], [1.572, 3.557, 12.32], [4.21, 3.451, 8.637], [7.095, 0.852, 9.533], [3.294, 10.296, 11.423], [1.059, 9.301, 8.949], [4.849, 10.23, 11.333], [0.987, 2.714, 5.224], [4.731, 3.619, 10.186], [1.383, 4.032, 7.374], [1.86, 5.415, 5.212], [4.829, 0.07, 7.5], [1.021, 2.822, 9.862], [8.113, 10.185, 10.019], [2.594, 0.757, 6.296], [7.766, 3.491, 6.292], [9.44, 1.372, 11.678], [0.278, 0.039, 5.416], [2.464, 6.873, 5.682], [5.414, 8.595, 11.466], [0.528, 1.597, 7.605], [0.308, 6.752, 10.372], [1.073, 1.298, 6.075], [1.016, 7.988, 17.141], [5.016, 1.667, 17.478], [1.135, 5.665, 19.608], [2.108, 8.949, 23.142], [0.637, 8.952, 21.748], [9.222, 10.385, 14.251], [8.608, 8.96, 21.541], [2.109, 1.947, 23.141], [0.528, 8.92, 19.25], [7.457, 2.65, 18.377], [4.846, 7.293, 19.844], [0.962, 0.2, 23.562], [2.795, 7.02, 15.297], [2.108, 5.445, 23.139], [10.025, 3.698, 22.026], [7.286, 5.599, 15.671], [7.362, 5.451, 23.126], [3.406, 7.198, 23.512], [4.771, 7.2, 22.036], [1.388, 1.852, 19.448], [3.405, 0.198, 23.517], [0.253, 5.128, 17.892], [0.073, 5.402, 15.404], [2.069, 7.653, 19.68], [8.608, 1.95, 21.544], [-0.006, 2.239, 18.029], [0.64, 5.448, 21.743], [4.769, 0.199, 22.039], [4.741, 5.349, 19.089], [8.463, 8.069, 16.046], [4.676, 10.632, 19.944], [10.245, 0.412, 19.92], [3.354, 8.953, 21.556], [7.2, 0.188, 19.222], [10.108, 7.14, 19.886], [4.952, 3.553, 19.916], [3.912, 8.887, 17.406], [5.884, 8.951, 21.743], [4.772, 3.699, 22.036], [0.11, 3.479, 16.386], [0.968, 3.714, 20.096], [5.886, 1.948, 21.749], [2.052, 10.281, 19.169], [10.027, 7.2, 22.025], [3.623, 8.971, 19.404], [8.659, 7.203, 23.494], [6.216, 0.198, 23.561], [7.361, 8.951, 23.128], [8.612, 5.452, 21.541], [8.878, 6.449, 15.055], [0.961, 3.7, 23.563], [8.657, 0.202, 23.504], [3.358, 1.946, 21.555], [6.583, 5.539, 18.401], [10.007, 9.419, 15.985], [2.773, 5.648, 18.35], [7.363, 1.948, 23.132], [10.023, 0.202, 22.029], [3.406, 3.695, 23.512], [5.834, 1.689, 19.265], [8.813, 0.994, 18.454], [5.886, 5.451, 21.742], [6.217, 3.703, 23.557], [0.964, 7.197, 23.557], [8.602, 3.289, 16.02], [8.656, 3.701, 23.497], [1.67, 6.043, 16.646], [3.358, 5.446, 21.556], [6.837, 4.136, 16.913], [0.64, 1.951, 21.747], [6.218, 7.202, 23.556], [5.683, 3.327, 15.393], [8.428, 7.161, 13.219], [6.549, 9.04, 14.135], [1.739, 0.957, 13.025], [3.793, 1.83, 14.807], [6.772, 1.011, 14.945], [9.529, 9.458, 18.032], [7.144, 4.223, 11.47], [2.623, 2.36, 17.974], [8.901, 0.681, 16.481], [4.7, 4.38, 17.27], [9.562, 3.864, 11.436], [3.811, 2.829, 16.557], [4.952, 3.496, 12.736], [1.447, 10.125, 15.613], [2.719, 5.564, 13.094], [8.709, 1.616, 14.714], [2.212, 4.035, 15.984], [7.51, 7.944, 19.133], [4.023, 9.374, 14.569], [0.018, 8.061, 14.33], [5.516, 2.058, 13.945], [2.869, 8.88, 15.842]]}, "run_times": ["melt and quench of 2 cells with the learned potential PET-MAD, 64 runs (166 atoms): 1,967 to 9,373 s each on 4 vCPUs (AMD EPYC, Intel Xeon).", "r²SCAN relaxation, 128 runs (166 atoms): 128 to 1,095 s each on 16 vCPUs (AMD EPYC, Intel Xeon).", "HSE06 single point, 4 runs (166 atoms): 546 to 1,048 s each on 16 vCPUs (AMD EPYC, Intel Xeon)."]}